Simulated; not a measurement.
{"formula": "Ag2As2O7", "space_group": "C2/m", "property": "refractive index and optical absorption", "method": {"name": "r²SCAN by independent particles, moved to HSE06's gap, without excitons, local fields, phonons or spin–orbit coupling", "program": "dft", "known_error": "We have no test on magnets, and in our tests on 54 other crystals with direct gaps over 1.2 eV, it missed the refractive index measured below the gap by 3% on average."}, "notes": ["The onsets share the error of HSE06's gap. We have no test on such magnets, and in our tests on 44 magnetic insulators of 3d metals HSE06 missed the measured gap by 0.7 eV on average.", "The remaining notes are on the crystal's structure and ground state.", "r²SCAN can choose the wrong magnetic order, or give one to a crystal that really has none."], "caution": "Some of these results are doubtful; see the notes after them.", "structure": {"cell": {"a": 7.48, "b": 8.988, "c": 4.812, "beta": 108.02}, "sites": [["Ag", "4g", 0, 0.3059, 0], ["As", "4i", 0.2061, 0, 0.4104], ["O", "2c", 0, 0, 0.5], ["O", "4i", 0.3799, 0, 0.7362], ["O", "8j", 0.2149, 0.1553, 0.2252]], "relaxed_in": "r²SCAN", "starting_structure": "a calculated one from the Alexandria database"}, "values": {"refractive_index_at_long_wavelengths": 2.36, "electronic_permittivity": 5.58, "refractive_index_at_589_nm": 3.46, "refractive_index_at_589_nm_by_polarisation": {"at 32° from a": 2.1, "at 50° from c": 3.08, "along b": 4.7}, "birefringence_at_long_wavelengths": 0.913, "birefringence_at_589_nm": 2.602, "abbe_number": null, "onset_of_direct_absorption_at_1_per_μm_eV": 2.18, "onset_above_band_gap_eV": 0.13, "onset_of_direct_absorption_at_10_per_μm_eV": 2.24, "direct_absorption_at_589_nm_per_μm": 0, "efficiency_of_an_ideal_solar_cell_0.5_μm_thick_by_direct_absorption_percent": 17.7}, "ground_state": {"method": "r²SCAN", "program": "dft", "energy_above_hull_meV_per_atom": 51, "magnetic_order": "antiferromagnetic"}, "notes_on_the_results": {"notes": ["Every transition is moved up by 1.47 eV, which makes the least direct gap 2.16 eV, as in HSE06. The band gap in HSE06 is 2.05 eV, and without phonons nothing is absorbed between the two.", "The transition across r²SCAN's least direct gap is forbidden or nearly so: its Kane energy 2|p|²/m is under 0.01 eV. No transition at that point up to 3.0 eV higher has a mean Kane energy of 1 eV. But absorption is strong just above that gap, so the transition across the least direct gap doesn't describe the edge.", "The polarisations' onsets lie close together: their spread, from where one reaches 1 per μm to where all do, is 0.08 eV.", "Up to 9 eV, the mean ε₂, smoothed by 0.1 eV, has peaks of 16 at 2.4 eV, 3.4 at 3.6 eV, 1.8 at 5.2 eV and 2.2 at 7.5 eV.", "The mean index doesn't rise from 656 nm to 486, where it is 2.94 and 1.63, so it has no Abbe number.", "Sunlight (AM1.5G) offers 13.6 mA/cm² above the band gap of 2.05 eV, of which a film 500 nm thick on a mirror, with no reflection at its front, absorbs 11.0 by direct transitions. With only the radiative loss of a perfect absorber with that gap, a film's efficiency would be 17.7%. That is as uncertain as the absorption near the edge.", "The shift exceeds the gap that it corrects, so the strength of the absorption near the edge is uncertain. Where that absorption is strong, the index is uncertain too, even at long wavelengths. In a magnet one shift for all transitions is crude, and those within an ion's own shell, which colour many such crystals, are missing. Local fields, which are strong in a molecule or a molecular ion, would lower the index most along its bonds, and can halve the birefringence.", "The remaining notes are on the crystal's structure and ground state.", "Without a U, the gap in r²SCAN of a compound with moments on an open d shell can be several times too narrow."]}, "run_times": {"this_property": ["HSE06 single point with band energies (22 atoms, 24 k-points, bands at 6 k-points, spin-polarised): 49 s on 16 vCPUs (AMD EPYC).", "r²SCAN single point with independent-particle optics (22 atoms, 144 k-points, 36-point k-mesh for the optics, 176 bands, k·p interpolation between the k-points, spin-polarised): 70 s on 16 vCPUs (AMD EPYC).", "r²SCAN single point with independent-particle optics (22 atoms, 144 k-points, 1 k-point for the optics, 29 empty bands, spin-polarised): 57 s on 16 vCPUs (Intel Xeon).", "Together these used 47 vCPU-minutes."]}}